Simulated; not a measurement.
{"formula": "Ti4TaMo", "space_group": "C2/m", "property": "electric field gradients and quadrupole couplings", "method": {"name": "r²SCAN", "program": "dft", "known_error": "In our tests on 74 crystals, none a known magnet or with a U, 83 quadrupole couplings lay typically 10% from the measured ones, but small ones can be far off, and in four salts with nearly degenerate d orbitals Fe's Mössbauer splittings were mostly 1.6 to 3 times too large."}, "notes": ["The gradients are for atoms at rest. Vzz is the tensor's principal value of largest size. A coupling is the size of eQVzz/h, for the isotope's tabulated quadrupole moment Q (Stone, IAEA, INDC(NDS)-0833, 2021). A site's number counts its element's sites in the structure's order.", "Spin–orbit coupling is left out, which can move the gradients at and beside Ta. In our tests it moved some heavy elements' by next to nothing, and Bi's in Bi₂Se₃ by over half.", "The gradients are those of the magnetic state, whose order, uneven filling of the orbitals or slight distortion can give a site a gradient or an asymmetry that the structure's symmetry forbids. Where it makes a site's atoms differ, the largest is given. An NQR line leaves out the hyperfine field of that order, which would split it."], "caution": "Some of these results are doubtful; see the notes after them.", "structure": {"cell": {"a": 9.658, "b": 4.556, "c": 5.59, "beta": 124.65}, "sites": [["Ti", "4i", 0.3065, 0, 0.6599], ["Ti", "4i", 0.3465, 0, 0.188], ["Ta", "2a", 0, 0, 0], ["Mo", "2c", 0, 0, 0.5]], "relaxed_in": "r²SCAN", "starting_structure": "a calculated one from the Alexandria database"}, "values": {"sites": {"Ti1": {"Vzz_1e21_V_per_m2": -0.73, "asymmetry": 0.23, "Vzz_axis": "along a", "isotope": "49Ti", "quadrupole_coupling_size_MHz": 4.36, "highest_NQR_line_MHz": 0.929}, "Ti2": {"Vzz_1e21_V_per_m2": -1.38, "asymmetry": 0.98, "isotope": "49Ti", "quadrupole_coupling_size_MHz": 8.23, "highest_NQR_line_MHz": 1.58}, "Ta": {"Vzz_1e21_V_per_m2": 11.8, "asymmetry": 0.33, "isotope": "181Ta", "quadrupole_coupling_size_MHz": 906, "highest_NQR_line_MHz": 192}, "Mo": {"Vzz_1e21_V_per_m2": 6.15, "asymmetry": 0.65, "isotope": "95Mo", "quadrupole_coupling_size_MHz": 3.27, "highest_NQR_line_MHz": 0.917}}}, "ground_state": {"method": "r²SCAN", "program": "dft", "energy_above_hull_meV_per_atom": 46, "magnetic_order": "antiferromagnetic", "kind_of_order_is_decided_in_this_method": false}, "notes_on_the_results": {"notes": ["At Ta and Mo, a coarser mesh of k-points may change the gradient by up to a quarter, or by 0.04 × 10²¹ V/m² where it is small.", "Where the asymmetry is near 1, Vzz's sign and axis say little.", "The remaining notes are on the crystal's structure and ground state.", "The magnetic order is undecided, since the lowest states are too close to rank with confidence. Only some starts reach its moments, and DFT often gives such a metal moments that the real one lacks, so this one's may not be real."]}, "run_times": {"this_property": ["r²SCAN single point with electric field gradients, 2 runs (12 atoms, spin-polarised): 51 s (512 k-points) and 90 s (980 k-points) on 16 vCPUs (AMD EPYC)."]}}